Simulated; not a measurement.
{"formula": "MgRh4Si6", "space_group": "I-42m", "property": "optical response and colour of a metal", "method": {"name": "r²SCAN", "program": "dft", "known_error": "In our tests on 21 metals, its reflectance near 633 nm missed the measured one by 4 percentage points in the median, but by 19 to 28 in copper, TiN and AuAl₂, and in an earlier test by 38 in VN."}, "notes": ["The spectrum is that of independent particles, without local fields or spin–orbit coupling. The free electrons' damping isn't calculated, but taken as 0.1 eV. The transitions between bands are smeared by 0.1 eV, and their lifetimes, which would smooth peaks and dips, are left out.", "A reflectance is a flat surface's at normal incidence, and the colour is that of its mirror reflection in daylight. They and ε are means over polarisations. The film is free-standing and has that mean ε, and the sunlight is AM1.5G. The sphere is far smaller than the wavelength, and a value for a range is a mean over photon energy. The dip is the lowest clear local minimum from 390 to 750 nm, and its place is only rough.", "The lowest plasmon is taken as the first energy at which ε₁ rises through zero with an ε₂ under 2, or under 5 if that zero is sharp. The strongest peak of energy loss can lie far higher. Over 8 eV ε₁ often grazes zero, so the plasmon can be many eV wide, and another zero could have counted. Its energy hasn't been tested against measurement."], "structure": {"cell": {"a": 6.256, "c": 8.792}, "sites": [["Mg", "2a", 0, 0, 0], ["Rh", "8i", 0.1908, 0.1908, 0.417], ["Si", "4c", 0, 0.5, 0], ["Si", "8i", 0.1575, 0.1575, 0.7017]], "relaxed_in": "r²SCAN", "starting_structure": "a guess, made by putting other elements into a known structure and scaling its cell"}, "values": {"unscreened_plasma_energy_of_free_electrons_eV": 3.16, "least_unscreened_plasma_energy_over_polarisations_eV": 1.81, "polarisation_of_plasmon_and_onset": "across c", "lowest_plasmon_eV": 20.46, "interband_onset_eV": null, "reflectance_percent": {"450 nm": 38, "550 nm": 40, "633 nm": 40, "650 nm": 39}, "permittivity_at_633_nm": {"ε1": 10, "ε2": 12}, "dip_in_reflectance": {"wavelength_nm": 720, "reflectance_percent": 38}, "interband_ε2": {"0.5 eV": 15, "0.75 eV": 24, "1 eV": 19, "1.25 eV": 15, "1.5 eV": 12, "2 eV": 12, "3 eV": 13, "5 eV": 10}, "colour_CIELAB": {"L*": 69, "a*": -1, "b*": 0, "C*": 1}, "sunlight_absorbed_by_an_opaque_piece_percent": 56, "daylight_through_a_10_nm_film_percent": 34, "width_of_hyperbolic_range_eV": 0.0, "absorption_of_a_small_sphere_in_water_um2_per_um3": {"400 to 700 nm": 9.8, "700 to 1350 nm": 6.6}, "mean_interband_ε2_from_800_to_2500_nm": 18}, "ground_state": {"method": "r²SCAN", "program": "dft", "energy_above_hull_meV_per_atom": 76, "magnetic_order": "none"}, "notes_on_the_results": {"notes": ["The free electrons' plasma energy is 3.16 eV (3.6 across c and 1.8 along c). The plasmon is given for light polarised across c, where the crystal conducts best. That polarisation's ε₁ first rises through zero at 0.59 eV, but with an ε₂ of 34 that is too damped to count as a plasmon. The lowest zero that is sharp, or has little loss, is the plasmon at 20.46 eV.", "Up to 8 eV, the mean ε₂ of the transitions between bands has local peaks of 25 at 0.8 eV and 18 at 3.8 eV. For light polarised across c, the ε₂ of the transitions between bands is already over 1 at 0.3 eV, the lowest energy that is looked at, so no onset is given. A clear window, in which it stays under 1 just above the plasmon, is looked for only where the plasmon lies under 5 eV.", "The absorption of a small sphere of it in water has no strong, clear peak between 0.5 and 5 eV, but rises to 48 μm² per μm³ by 5 eV. The sphere's plasmon needs ε₁ near −3.5 and a small ε₂.", "From 0.79 eV to 1.25 eV, ε₁ is negative for one polarisation and positive for another, and that is the widest of several such stretches. But to count as hyperbolic it has to be larger in size than ε₂ in both, and no such range is 0.05 eV wide. Within that stretch it comes nearest at 0.96 eV, where ε is −5.7 + 26i across c and 25 + 13i along c."]}, "run_times": {"this_property": ["r²SCAN single point with independent-particle optics (11 atoms, 7×7×7 k-mesh, 125 bands, k·p interpolation between the k-points): 44 s on 4 vCPUs (AMD EPYC)."]}}